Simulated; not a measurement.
{"formula": "Mn5Si3O12", "space_group": "I4_1/acd", "property": "relaxed structure and ground state", "method": {"name": "revPBE", "program": "dft", "in_general": "The crystal is relaxed with density functional theory in a plane-wave PAW code, using revPBE, a GGA functional, with spin. DFT starts from a learned potential's guess (PET-MAD or PET-OMat) where that lies near the starting structure, and from the starting structure too where the guess goes far. A few collinear magnetic orders are tried wherever a moment survives, and the relaxation keeps the starting symmetry unless such an order lowers it. All this is at 0 K, for perfectly ordered crystals, without zero-point energy, spin–orbit coupling, a Hubbard U or long-range dispersion forces."}, "structure": {"origin_choice": 2, "cell": {"a": 11.732, "c": 12.679}, "sites": [["Mn", "8b", 0, 0.25, 0.125], ["Mn", "16c", 0, 0, 0], ["Mn", "16e", 0.1211, 0, 0.25], ["Si", "8a", 0, 0.25, 0.375], ["Si", "16e", 0.3763, 0, 0.25], ["O", "32g", 0.0342, 0.0578, 0.6643], ["O", "32g", 0.0489, 0.1523, 0.9587], ["O", "32g", 0.1554, 0.0316, 0.4538]], "relaxed_in": "revPBE", "starting_structure": "a measured one from the Crystallography Open Database", "before_relaxation": {"space_group": "Ia-3d", "cell": {"a": 11.801}, "sites": [["Mn", "16a", 0, 0, 0], ["Mn", "24c", 0.125, 0, 0.25], ["Si", "24d", 0.375, 0, 0.25], ["O", "96h", 0.0362, 0.0516, 0.6569]]}}, "values": {"volume_Å3_per_atom": 10.91, "density_g_per_cm3": 4.19, "formation_energy_eV_per_atom": -1.886, "band_gap_eV": 0.66, "least_direct_gap_eV": 0.66, "magnetic_order": "ferrimagnetic", "net_spin_moment_μB_per_formula_unit": 3.0, "largest_atomic_spin_moment_μB": 4.34}, "measured": ["Measured at 298 K, in space group Ia-3d: a = 11.801 Å (Arlt et al., Physics and Chemistry of Minerals, 1998; COD 9006585). That crystal was made under high pressure. The relaxed volume is 6.2% larger. The relaxed crystal is less symmetric than the measured one: its cell's shape differs by strains of up to 5.2%, and its atoms are displaced by up to 0.12 Å."], "notes_on_the_results": {"notes": ["Relaxed Mn₅Si₃O₁₂: space group I4_1/acd, 80 atoms in the primitive cell, 10.91 Å³ per atom, 4.19 g/cm³", "The crystal began in space group Ia-3d with 80 atoms in the primitive cell, and lost some of that symmetry.", "Neighbours: Mn1 and Mn3 have 8 O at 2.23 to 2.64 Å. Mn2 has 6 O (4 at 1.95 and 2 at 2.23 Å) [MnO₆ octahedron, uneven bonds, angles 87 to 93°]. Si1 and Si2 have 4 O at 1.66 to 1.68 Å [SiO₄ tetrahedron, angles 97 to 118°]. O1 has 1 Si at 1.66 Å and 3 Mn (2 at 2.23 and 1 at 2.34 Å). O2 has 1 Si at 1.66 Å and 3 Mn (1 at 1.95, 1 at 2.43 and 1 at 2.47 Å). O3 has 1 Si at 1.68 Å and 3 Mn (1 at 1.95, 1 at 2.26 and 1 at 2.64 Å). The shortest Mn–Si distance is 2.87 Å, Mn–Mn 3.30 Å and Si–Si 3.64 Å.", "Formation energy: −1.886 eV per atom, from α-Mn (space group I-43m, taken as ferrimagnetic, unlike the real metal), Si (space group Fd-3m) and O₂ molecules.", "Magnetism: undecided, since the lowest states are too close to rank with confidence. One has a net moment of 8.0 μB per formula unit, and the results here are for another, which is ferrimagnetic, with a net moment of 3.00 μB per formula unit (μ₀M = 0.160 T). Spins are opposed in all of the Mn2–Mn3 pairs at 3.29 Å and in none at 3.31 Å. The moments within atomic spheres, whose radii are about 0.4 of each atom's shortest bond and so grow with it, are Mn2 3.25; Mn1 −4.34; Mn3 ±4.22; O1 0.05 and 0.00 μB.", "This is the lowest state found from 88 collinear starts. On the structure to which parallel spins first relaxed, rougher runs with fewer k-points give the states these energies in meV per Mn, by the share of Mn–Mn pairs that are opposed: this order (2/3 at 3.36 Å, 1/3 at 5.62 Å and 2/9 at 6.01 Å), −8.8; half at 3.36 Å, 1/3 at 5.62 Å and 1/3 at 6.01 Å, −8.7; half at 3.36 Å, 1/3 at 5.62 Å and 2/9 at 6.01 Å, −8.4; 2/3 at 3.36 Å, 2/3 at 5.62 Å and none at 6.01 Å, −8.4; all at 3.36 Å, none at 5.62 Å and none at 6.01 Å, −2.7; parallel, 0. With each relaxed and with the full k-points, this state lies 8.9 meV per Mn below parallel spins. The list leaves out further states, from −8.3 up.", "Parallel spins gain 57 meV per Mn on leaving the crystal's symmetry, under which the electrons share a degenerate level's orbitals equally. That comes from filling some of those orbitals rather than others, together with the distortion, and mostly from the filling if the atoms hardly move. The comparison of the orders allows for it.", "Band gap (revPBE): 0.66 eV, direct, at a point near k = (0.46, 0, 0). Both edges belong to the majority spin. Here k is in the reciprocal axes of the conventional cell."]}, "run_times": {"this_calculation": ["The learned potential PET-OMat, first guess at the structure, which DFT may not use (80 atoms): 8 s on 4 vCPUs (Intel Xeon).", "revPBE single point, 100 runs (spin-polarised): from 10 s (80 atoms, 3×3×3 k-mesh, light settings) to 3.2 min (160 atoms, 16 k-points, light settings) on 16 vCPUs, summing to 84 min.", "revPBE relaxation, 6 runs (80 atoms, spin-polarised): from 59 s (4×4×4 k-mesh, 6 steps) to 11 min (4×4×4 k-mesh, 13 steps) on 16 vCPUs, summing to 23 min.", "revPBE single point with band energies, 2 runs (80 atoms, 75 k-points, spin-polarised): 2.1 min (bands at 31 k-points) and 6.3 min (bands at 37 k-points) on 16 vCPUs.", "Together these used 31 vCPU-hours."]}}